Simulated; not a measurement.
{"formula": "Fe2Al", "space_group": "Pnma", "property": "plasma frequency and Fermi velocity", "method": {"name": "r²SCAN", "program": "The DFT code and BoltzTraP2 26.3.1", "known_error": "In our tests on 28 metals, its plasma frequencies missed the measured ones by 13% in the median and were mostly too high, most of all in the magnets Fe and FeSn, at 1.7 and 2.6 times the measured."}, "notes": ["BoltzTraP2 interpolated the bands from 1575 irreducible k-points. The sums over the Fermi surface are at 300 K, without spin–orbit coupling. The plasma frequency is Drude's, unscreened. All electrons are taken to have one mean free path λ, which isn't calculated. Correlations that make electrons heavier are left out.", "These are the figures of the magnetic order that is given, and can change much with that order.", "The remaining notes are on the crystal's structure and ground state.", "r²SCAN puts the magnetic metals Cr, Fe and Co too low in energy beside many of their compounds, so one that has been made can seem unstable, most of all where that element is among its competing phases.", "r²SCAN can give a metal moments that are too large, or that the real one lacks, and can choose the wrong order."], "structure": {"cell": {"a": 5.07, "b": 3.962, "c": 7.414}, "sites": [["Fe", "4c", 0.0516, 0.25, 0.2345], ["Fe", "4c", 0.1643, 0.25, 0.9026], ["Al", "4c", 0.1697, 0.25, 0.5732]], "relaxed_in": "r²SCAN", "starting_structure": "a calculated one from the Alexandria database"}, "values": {"plasma_frequency_eV": 4.8, "rms_fermi_velocity_1e5_m_per_s": 4.65, "resistivity_times_mean_free_path_1e-16_ohm_m2": 12.3, "lowest_plasma_frequency_eV": 4.42, "highest_plasma_frequency_eV": 5.18, "resistivity_times_mean_free_path_along_best_axis_1e-16_ohm_m2": 10.8, "resistivity_times_mean_free_path_along_worst_axis_1e-16_ohm_m2": 13.4, "spin_polarisation_of_current_percent": 65}, "ground_state": {"method": "r²SCAN", "program": "dft", "energy_above_hull_meV_per_atom": 36, "magnetic_order": "ferromagnetic"}, "notes_on_the_results": {"notes": ["The plasma frequency is 5.18 eV along b, 4.75 along a and 4.42 along c, with a root mean square of 4.80.", "The resistivity times λ is 10.8 × 10⁻¹⁶ Ω m² along b, 12.9 along a and 13.4 along c, with a harmonic mean of 12.3.", "The mean plasma frequency is 4.35 eV for the majority spin and 2.01 eV for the minority spin, which add in squares. In these sums the two spins have 0.17 and 0.34 states per eV and atom, with root-mean-square velocities of 7.37 and 2.38 × 10⁵ m/s. With one relaxation time, the current's spin polarisation is 65%, in favour of the majority spin.", "The remaining notes are on the crystal's structure and ground state.", "The crystal lies 36 meV per atom above another structure of this formula, one from Alexandria in space group P-3m1."]}, "run_times": {"this_property": ["r²SCAN single point with band energies, 11 runs (12 atoms, 630 k-points, spin-polarised): from 21 s (bands at 96 k-points) to 41 s (bands at 320 k-points) on 16 vCPUs (AMD EPYC), summing to 5.8 min.", "BoltzTraP2, band interpolation and Boltzmann transport, 4 runs (12 atoms): from 16 s (15 bands, 96 irreducible k-points) to 27 s (16 bands, 1,575 irreducible k-points) on 4 vCPUs (Intel Xeon), summing to 79 s.", "Together these used 98 vCPU-minutes."]}}